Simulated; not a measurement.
{"formula": "Cs2CdSn3Se8", "space_group": "P2_12_12_1", "property": "a calculation that gave no result", "of": "the gap in a hybrid made for molecules, with unscreened exchange at long range", "method": {"name": "a long-range corrected hybrid, starting from the crystal as relaxed in r²SCAN+rVV10", "program": "The DFT code and perhaps", "settings": {"hybrid": "CAM-B3LYP"}, "in_general": "CAM-B3LYP (Yanai et al., 2004) and LC-ωPBE (Vydrov and Scuseria, 2006) lack a crystal's screening. Spin–orbit coupling and zero-point motion are left out. Allowing for those, in our tests CAM-B3LYP's gaps were 1 to 3 eV too wide in semiconductors and main-group oxides, and LC-ωPBE's 4 to 5, reaching 5 and 7 with partly filled d shells. CAM-B3LYP was within about 1 eV in alkali halides and alkaline-earth fluorides. The DFT code gives the levels and the moments. Our own scripts find the band edges, taking levels between the k-mesh's points from a like hybrid of shorter range."}, "notes": ["Its times may leave out other runs that it had begun."], "structure": {"cell": {"a": 7.962, "b": 12.67, "c": 18.559}, "sites": [["Cs", "4a", 0.2442, 0.1844, 0.1565], ["Cs", "4a", 0.249, 0.8787, 0.0499], ["Cd", "4a", 0.0169, 0.9978, 0.3461], ["Sn", "4a", 0.0077, 0.479, 0.6535], ["Sn", "4a", 0.2341, 0.4258, 0.9847], ["Sn", "4a", 0.2393, 0.4433, 0.3231], ["Se", "4a", 0.0088, 0.1163, 0.9499], ["Se", "4a", 0.0151, 0.107, 0.7376], ["Se", "4a", 0.0253, 0.8751, 0.2298], ["Se", "4a", 0.0337, 0.8682, 0.4587], ["Se", "4a", 0.2358, 0.6323, 0.1588], ["Se", "4a", 0.2352, 0.6239, 0.9542], ["Se", "4a", 0.2411, 0.8596, 0.8506], ["Se", "4a", 0.2411, 0.6418, 0.3546]], "relaxed_in": "r²SCAN+rVV10", "starting_structure": "a measured one from the Crystallography Open Database"}, "notes_on_the_results": {"notes": ["The run of CAM-B3LYP didn't finish."]}, "run_times": {"this_calculation": ["CAM-B3LYP single point (56 atoms, 4 k-points): 49 min on 32 vCPUs (AMD EPYC).", "The DFT code, double-range-separated hybrid single point with band energies, unfinished (56 atoms, 4 k-points, bands at 1 k-point): 13 h on 32 vCPUs (AMD EPYC).", "Together these used 426 vCPU-hours."]}}